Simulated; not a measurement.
{"title": "Diffusion of Co through Au, by vacancies", "series": ["Co in elemental metals, on the host's site", "Guests in Au, on the host's site"], "method": "Plane-wave PAW DFT in our DFT code, in a neutral periodic cell of the ideal crystal, of fixed size, at 0 K, with no zero-point energy or spin–orbit coupling. The learned potential PET-MAD-S 1.6 proposed starting structures, and gives none of the values. r²SCAN relaxed them with quicker settings: a 2×2×2 k-mesh, a smearing of 0.2 eV, coarser grids, larger cores for a host's late metals, and plane waves that fade out around 390 eV. r²SCAN's energies are single points at those structures, on a 6×6×6 mesh (interpolated from a coarser one) with that cutoff at 510 eV and a search for lower electronic and magnetic states, and are extrapolated from a smearing of 0.1 eV to none. PBEsol, RPBE and optB86b-vdW gave single points on the coarse mesh, with spin only where r²SCAN has moments and with those structures stretched to each one's own lattice, and take r²SCAN's correction for the mesh.", "search": "The potential found 3 forms and tried 21 paths between them. r²SCAN then made 4 relaxations, screened the saddles that could matter by single points, and made 5 climbing-image elastic bands, from bent starts. No saddle's vibrations were calculated. The search allows one vacancy, within 5.3 Å of the guest, and at most one host atom on a wrong site, so it leaves out clusters of vacancies. This is diffusion through the perfect lattice, while in a real film grain boundaries are often much faster.", "definitions": "The migration barrier is the highest saddle of the lowest path found on which the guest can travel without end, over the defect's lowest form. The pair has to travel as a whole, so the vacancy must also get round the guest, or leave it and come back. A binding energy is positive where the two attract. The activation energies are the highest saddle over the lone guest on its site, with and without the cost of making the vacancy, and hold at low temperature while few guests are paired. But where a vacancy costs less than the binding energy, most guests on these sites are paired in equilibrium, so the one with equilibrium vacancies counts from the pair, and equals the migration barrier. Clusters aren't allowed for. A guest that prefers another sort of site has to pay that difference too. A removed host atom joins the host. A relaxation volume is by how much the defect would swell a free crystal, and directions are on the conventional cell's three axes.", "known_errors": "Against measurements, the main method's activation energies were 7% off on average (0.23 eV, and at worst 32% too low, for Pt in Pt) for self-diffusion in 9 metals, and 6% off on average (0.22 eV, and at worst 17% too high, for Al in Zr) for 14 solutes in Ni, W, Ti and Zr. Differences between guests in one host were off by 0.28 eV, which is 74% of their mean size, and 10 of the 11 over 0.3 eV had the right sign. That misses our mark for the differences. The barrier wasn't checked apart from the other terms. In tests, a final mesh 1.6 times as dense moved 9 barriers by 0.01 eV on average (0.4% of their size, and 0.03 eV at most), and 21 vacancies' formation energies by 0.03 eV on average (1.4% of their size, and 0.13 eV at most). Cells of twice the size moved 14 barriers by 0.09 eV on average (3.0% of their size, and 0.39 eV at most), and 12 vacancies' formation energies by 0.07 eV on average (2.3% of their size, and 0.29 eV at most). VASP in our DFT code's place moved 7 barriers by 0.01 eV on average (0.3% of their size, and 0.02 eV at most), and 4 vacancies' formation energies by 0.01 eV on average (0.3% of their size, and 0.02 eV at most). The search can miss a lower path or form. Of 53 routes that a test searched again, twice as hard and with other potentials, 4 ended with a saddle or a resting form over 0.1 eV lower, and 2 with one that much higher, by up to 23% of the barrier. Binding energies are less sure in proportion. The denser mesh moved 7 of them by 0.03 eV on average (9% of their size, and 0.06 eV at most), and the larger cells moved 10 by 0.04 eV (10%, and 0.14 eV at most).", "host": {"name": "Au", "structure": "face-centred cubic", "space_group": "Fm-3m (225)", "r²SCAN lattice constants, Å": [4.125, 4.125, 4.125], "r²SCAN bulk modulus, GPa": 154, "supercell": "108 sites, at least 12.37 Å from their images"}, "values": {"migration barrier, eV": {"r²SCAN": 0.59, "PBEsol": 0.91, "RPBE": 0.62, "optB86b-vdW": 0.79}, "vacancy's formation energy, eV": {"r²SCAN": 0.43, "PBEsol": 0.66, "RPBE": 0.29, "optB86b-vdW": 0.61}, "activation energy with equilibrium vacancies, eV": {"r²SCAN": 1.02, "PBEsol": 1.55, "RPBE": 0.92, "optB86b-vdW": 1.37}, "binding energy of the lowest pair, eV": {"r²SCAN": 0.01, "PBEsol": 0.03, "RPBE": -0.01, "optB86b-vdW": 0.04}, "activation energy at a fixed concentration of vacancies, eV": {"r²SCAN": 0.59, "PBEsol": 0.89, "RPBE": 0.63, "optB86b-vdW": 0.76}, "r²SCAN binding energy of a pair 5.05 Å apart, eV": -0.02, "the path's highest hop that moves the guest": {"in which": "the guest moves 2.95 Å", "its top over the lowest pair, eV": {"r²SCAN": 0.59, "PBEsol": 0.91, "RPBE": 0.62, "optB86b-vdW": 0.79}}, "directions": "That barrier is for travel in all three dimensions.", "agreement": "r²SCAN, PBEsol, RPBE and optB86b-vdW put the migration barrier from 0.59 to 0.91 eV, a spread of 54% of r²SCAN's value."}, "rates": {"about": "Each is log₁₀ of a rate in s⁻¹, as ν exp(−E/kT) with that functional's energy. ν is 2.1 THz, the frequency in a sine-shaped well of the limiting hop's r²SCAN height, length and mass. That leaves out the entropy and the number of equivalent hops, which can add two or more decades, and an error of 0.1 eV is 0.75 decades at 400 °C.", "one pair's passages over the highest saddle": {"100 °C": {"r²SCAN": 4.3, "PBEsol": -0.0, "RPBE": 4.0, "optB86b-vdW": 1.6}, "400 °C": {"r²SCAN": 7.9, "PBEsol": 5.5, "RPBE": 7.7, "optB86b-vdW": 6.4}, "800 °C": {"r²SCAN": 9.5, "PBEsol": 8.0, "RPBE": 9.4, "optB86b-vdW": 8.6}}, "one guest atom's, with equilibrium vacancies": {"100 °C": {"r²SCAN": -1.4, "PBEsol": -8.6, "RPBE": -0.1, "optB86b-vdW": -6.1}, "400 °C": {"r²SCAN": 4.7, "PBEsol": 0.7, "RPBE": 5.5, "optB86b-vdW": 2.1}, "800 °C": {"r²SCAN": 7.5, "PBEsol": 5.1, "RPBE": 8.0, "optB86b-vdW": 5.9}}}, "the lowest form, in r²SCAN": {"form": "The guest is on a site of Au, 0.03 Å from its centre. Empty site: Au (4.1 Å from the guest).", "guest's nearest atoms' distances, Å": {"Au": [2.85, 2.85, 2.85, 2.85, 2.85, 2.85, 2.85, 2.85, 2.88, 2.88, 2.88, 2.88]}, "guest's Bader charge, e": 0.66, "guest's Bader volume, Å³": 11.5, "guest's moment, μB": 2.06, "relaxation volume, Å³": -11.1, "atoms around the guest (x y z from it, Å)": "Au -2.01 0.01 -2.01; Au 2.01 0.01 -2.01; Au 0.00 -2.04 -1.99; Au -2.01 0.01 2.01; Au -1.99 -2.04 0.00; Au 2.01 0.01 2.01; Au 1.99 -2.04 0.00; Au 0.00 -2.04 1.99; Au 0.00 2.05 -2.02; Au -2.02 2.05 0.00; Au 2.02 2.05 0.00; Au 0.00 2.05 2.02"}, "the highest saddle, in r²SCAN": {"on a hop in which": "the guest moves 2.95 Å", "guest's nearest atoms' distances, Å": {"Au": [2.58, 2.58, 2.58, 2.58, 3.06, 3.06, 3.07, 3.07]}, "guest's Bader charge, e": 0.66, "guest's Bader volume, Å³": 14.1, "guest's moment, μB": 2.1, "relaxation volume, Å³": -7.7, "atoms around the guest (x y z from it, Å)": "Au -1.02 1.02 -2.14; Au -1.02 1.02 2.14; Au 1.02 -1.02 -2.14; Au 1.02 -1.02 2.14; Au -2.93 0.90 0.00; Au -0.90 2.93 0.00; Au 0.91 -2.93 0.00; Au 2.93 -0.91 0.00"}, "path": {"about": "Energies here are r²SCAN's with the quicker settings, over form A, which is the lowest with the final ones. These hops can be repeated without end, and each round advances the guest by 2.06 Å along [1 0 0] on average.", "forms": {"A": {"energy, eV": 0.0, "form": "The guest is on a site of Au, 0.03 Å from its centre. Empty site: Au (4.1 Å from the guest)."}, "B": {"energy, eV": 0.09, "form": "The guest is on a site of Au, 0.02 Å from its centre. Empty site: Au (2.9 Å from the guest)."}}, "hops": [{"from": "A", "to": "B", "in which": "an atom of Au moves 2.81 Å", "top, eV": 0.53}, {"from": "B", "to": "B", "in which": "the guest moves 2.95 Å", "top, eV": 0.57}, {"from": "B", "to": "A", "in which": "an atom of Au moves 2.81 Å", "top, eV": 0.53}]}, "run_times": ["r²SCAN relaxation of the perfect supercell, in our DFT code (108 atoms): 112 s on 16 vCPUs (AMD EPYC).", "r²SCAN single points at the full cutoff, on the fine mesh with a search for lower electronic states, and on the coarse mesh, in our DFT code, 7 runs (107 to 108 atoms): 41 to 126 s each on one H100.", "single points in PBEsol, RPBE, optB86b-vdW, in our DFT code, 4 runs (107 to 108 atoms): 18 to 272 s each on one H100.", "relaxations of a reference crystal or molecule in each functional, in our DFT code, 4 runs (1 to 2 atoms): 12 to 29 s each on 8 vCPUs (AMD EPYC, Intel Xeon).", "a search for forms and paths with the learned potential PET-MAD-S 1.6, which only proposes structures (107 atoms): 445 s on 8 vCPUs (AMD EPYC).", "a stretch of the search for the lowest path, which is many r²SCAN relaxations and elastic bands, in our DFT code (107 atoms): 994 s on one H100.", "a search for single sites' forms with the learned potential PET-MAD-S 1.6, which only proposes structures, 2 runs (107 to 108 atoms): 203 to 205 s each on 4 vCPUs (AMD EPYC, Intel Xeon).", "r²SCAN relaxations of one site, in our DFT code, 2 runs (107 to 108 atoms): 84 to 2,796 s each on 8 vCPUs (AMD EPYC, AMD EPYC 9755)."]}